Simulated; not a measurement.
{"formula": "Mg6Pt5Zn", "space_group": "P2/m", "property": "plasma frequency and Fermi velocity", "method": {"name": "r²SCAN", "program": "The DFT code and BoltzTraP2 26.3.1", "known_error": "In our tests on 28 metals, its plasma frequencies missed the measured ones by 13% in the median and were mostly too high, most of all in the magnets Fe and FeSn, at 1.7 and 2.6 times the measured."}, "notes": ["BoltzTraP2 interpolated the bands from 13195 irreducible k-points. The sums over the Fermi surface are at 300 K, without spin–orbit coupling. The plasma frequency is Drude's, unscreened. All electrons are taken to have one mean free path λ, which isn't calculated. Correlations that make electrons heavier are left out."], "structure": {"cell": {"a": 4.639, "b": 5.923, "c": 6.947, "beta": 98.6}, "sites": [["Mg", "2i", 0, 0.2426, 0], ["Mg", "4o", 0.3071, 0.2476, 0.6533], ["Pt", "1d", 0.5, 0, 0], ["Pt", "2m", 0.1837, 0, 0.3252], ["Pt", "2n", 0.1878, 0.5, 0.3147], ["Zn", "1e", 0.5, 0.5, 0]], "relaxed_in": "r²SCAN", "starting_structure": "a calculated one from the Alexandria database"}, "values": {"plasma_frequency_eV": 5.78, "rms_fermi_velocity_1e5_m_per_s": 8.53, "resistivity_times_mean_free_path_1e-16_ohm_m2": 13.9, "lowest_plasma_frequency_eV": 4.29, "highest_plasma_frequency_eV": 7.28, "resistivity_times_mean_free_path_along_best_axis_1e-16_ohm_m2": 9.46, "resistivity_times_mean_free_path_along_worst_axis_1e-16_ohm_m2": 21.8}, "ground_state": {"method": "r²SCAN", "program": "dft", "energy_above_hull_meV_per_atom": 25, "magnetic_order": "none"}, "notes_on_the_results": {"notes": ["The plasma frequency is 7.28 eV at 26° from the normal to the bc plane, 5.36 at 5° from [10−1] and 4.29 along b, with a root mean square of 5.78. On their own k-mesh, these sums have 0.28 states per eV and atom at the Fermi level.", "The resistivity times λ is 9.46 × 10⁻¹⁶ Ω m² at 25° from the normal to the bc plane, 15.6 at 6° from [10−1] and 21.8 along b, with a harmonic mean of 13.9."]}, "run_times": {"this_property": ["r²SCAN single point with band energies, 28 runs (12 atoms, 270 k-points): from 14 s (bands at 115 k-points) to 36 s (bands at 1,100 k-points) on 16 vCPUs (AMD EPYC), summing to 13 min.", "BoltzTraP2, band interpolation and Boltzmann transport, 4 runs (12 atoms, 7 bands): from 16 s (115 irreducible k-points) to 52 s (2,214 irreducible k-points) on 4 vCPUs (AMD EPYC), summing to 1.9 min.", "BoltzTraP2, band interpolation and Boltzmann transport, 2 runs (12 atoms, 7 bands): 1.7 min (6,138 irreducible k-points) and 9.1 min (13,195 irreducible k-points) on 32 vCPUs.", "Together these used 9.4 vCPU-hours."]}}